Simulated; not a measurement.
{"formula": "CeVO4", "space_group": "I4_1/amd", "property": "the elastic constants, and the bulk, shear and Young's moduli", "method": {"name": "small strains, starting from the crystal as relaxed in revPBE+D3", "program": "our DFT code", "run_in": "revPBE+D3", "as_run": ["Our DFT code strained the relaxed crystal, in revPBE+D3."], "by_quantity": ["bulk modulus: revPBE+D3, Hill's mean"], "in_general": "The cell is strained slightly along each independent direction, its atoms are relaxed, and the elastic constants are read from the stresses, in the ground state's own method and magnetic order. The moduli are Hill's means for a dense polycrystal at 0 K. They say how a perfect crystal gives at first, and nothing of when it yields or breaks. Our DFT code, VASP or ABINIT gives the forces and stresses, and our own scripts fit the constants to them. Outside our DFT code they also relax the atoms, and they correct VASP's stress for its cutoff.", "caveats": ["The ground state's runs didn't search the filling of the open d or f shell, so a state of lower energy, perhaps with a gap, may have been missed."]}, "notes": ["Our DFT code strained the relaxed crystal, in revPBE+D3."], "caution": "Some of these results are doubtful; see the notes after them.", "structure": {"origin_choice": 2, "cell": {"a": 7.313, "c": 6.464}, "sites": [["Ce", "4a", 0, 0.75, 0.125], ["V", "4b", 0, 0.25, 0.375], ["O", "16h", 0, 0.0672, 0.2046]], "relaxed_in": "revPBE+D3", "starting_structure": "a measured one from the Crystallography Open Database"}, "values": {"bulk_modulus_in_GPa": 105, "shear_modulus_in_GPa": 39, "Young's_modulus_in_GPa": 105}, "notes_on_the_results": {"notes": ["Elastic constants in GPa (atoms relaxed under strains of about 2%, x along a and y in the plane of a and b): C₁₁ = 194, C₁₂ = 24.2, C₁₃ = 67.3, C₃₃ = 268, C₄₄ = 38.8, C₆₆ = 9.6.", "A polycrystal, by Hill's mean: bulk modulus 105 GPa, shear modulus 39.2 GPa, Young's modulus 105 GPa, Poisson's ratio 0.33. The crystal is so anisotropic that the mean is only a rough guide, since Reuss's and Voigt's bounds put the shear modulus between 27.8 and 50.7 GPa."]}, "run_times": {"this_calculation": ["Our DFT code, revPBE+D3 relaxation in a fixed cell for the elastic constants, 5 runs (12 atoms, 11×11×11 k-mesh, spin-polarised): from 36 s (2 steps) to 8.9 min (7 steps) on 16 vCPUs (AMD EPYC), summing to 18 min."]}}